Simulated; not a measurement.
{"series": "recombinative desorption, as the crystal changes (reaction: CH₃* + H* → CH₄(g); face: (110); cover of the other sites: none; site: two top atoms that face each other across a trough)", "what_changes": "the crystal", "about": "These values are gathered from the members' own records, and the series may have further members that aren't given here. A pair of members is compared in the methods that have both. The methods disagree on it if two put it in opposite orders, each by more than any stated margin, and it's otherwise too close to tell if one is within that margin. Signs are counted likewise. A percentage is null where the mean size is within the margin. Agreement between methods doesn't show that they're right.", "quantities": [{"quantity": "the barrier from the lowest earlier minimum on the surface to the saddle, in eV", "methods_and_checks": ["Plane-wave PAW DFT on slabs in the DFT code, with no zero-point terms. A learned potential proposed the structures, r²SCAN+rVV10 converged them, and any other method is a single point on those. This sort of step missed our check against measurements. Against 6 measured barriers to the desorption of H₂ from Si, Ge and diamond, and of HCl and HBr from Ge, with zero-point terms added and the lowest of our mechanisms for each, r²SCAN+rVV10 was off by 0.33 eV on average (15% of their mean size), and too high in 4. On the same structures the error was 0.34 eV (15%) in HSE06-D3(BJ), 0.43 eV (19%) in rev-vdW-DF2, 0.49 eV (21%) in RPBE. Of 8 differences over 0.3 eV between those cases, r²SCAN+rVV10 had the right sign in 8, and was off by 0.63 eV (39%) on average. Most of the references rest on desorption peaks with an assumed prefactor, and are uncertain by about 15%. The largest misses, on diamond, are each for one mechanism. RPBE has no dispersion term, so can put a state that dispersion binds, as it does a large adsorbed molecule, far too high. The methods' agreement is therefore also counted without it."], "members": [{"member": "AlSb, at two top atoms that face each other across a trough (Al–CH₃ and Sb–H)", "r²SCAN+rVV10": 1.02, "HSE06-D3(BJ)": 1.09, "rev-vdW-DF2": 0.99, "RPBE": 1.09, "ωB97M-V": 1.36}, {"member": "GaAs, at two top atoms that face each other across a trough (Ga–CH₃ and As–H)", "r²SCAN+rVV10": 1.11, "HSE06-D3(BJ)": 1.17, "rev-vdW-DF2": 1.06, "RPBE": 1.17, "ωB97M-V": 1.44}, {"member": "GaSb, at two top atoms that face each other across a trough (Ga–CH₃ and Sb–H)", "r²SCAN+rVV10": 1.05, "HSE06-D3(BJ)": 1.13, "rev-vdW-DF2": 1.0, "RPBE": 1.11, "ωB97M-V": 1.42}, {"member": "InAs, at two top atoms that face each other across a trough (In–CH₃ and As–H)", "r²SCAN+rVV10": 0.9, "HSE06-D3(BJ)": 0.98, "rev-vdW-DF2": 0.87, "RPBE": 1.01, "ωB97M-V": 1.26}, {"member": "InP, at two top atoms that face each other across a trough (In–CH₃ and P–H)", "r²SCAN+rVV10": 1.04, "HSE06-D3(BJ)": 1.14, "rev-vdW-DF2": 1.02, "RPBE": 1.16, "ωB97M-V": 1.41}, {"member": "InSb, at two top atoms that face each other across a trough (In–CH₃ and Sb–H)", "r²SCAN+rVV10": 0.82, "HSE06-D3(BJ)": 0.92, "rev-vdW-DF2": 0.79, "RPBE": 0.92, "ωB97M-V": 1.22}], "agreement": {"margin": 0.03, "all methods but RPBE": {"on_each_member's_sign": {"agree": 6, "disagree": 0}, "on_each_pair's_order": {"agree": 10, "disagree": 0, "too_close_to_tell": 5}}, "all methods": {"on_each_member's_sign": {"agree": 6, "disagree": 0}, "on_each_pair's_order": {"agree": 10, "disagree": 0, "too_close_to_tell": 5}}, "HSE06-D3(BJ) against r²SCAN+rVV10": {"on_each_member's_sign": {"agree": 6, "disagree": 0}, "on_each_pair's_order": {"agree": 11, "disagree": 0, "too_close_to_tell": 4}, "mean_difference": 0.0817, "mean_absolute_difference_as_percent_of_the_mean_size": 8.2, "mean_absolute_difference_in_changes_between_members_as_percent_of_their_mean_size": 15.1}, "rev-vdW-DF2 against r²SCAN+rVV10": {"on_each_member's_sign": {"agree": 6, "disagree": 0}, "on_each_pair's_order": {"agree": 12, "disagree": 0, "too_close_to_tell": 3}, "mean_difference": -0.035, "mean_absolute_difference_as_percent_of_the_mean_size": 3.5, "mean_absolute_difference_in_changes_between_members_as_percent_of_their_mean_size": 10.9}, "ωB97M-V against r²SCAN+rVV10": {"on_each_member's_sign": {"agree": 6, "disagree": 0}, "on_each_pair's_order": {"agree": 10, "disagree": 0, "too_close_to_tell": 5}, "mean_difference": 0.362, "mean_absolute_difference_as_percent_of_the_mean_size": 36.5, "mean_absolute_difference_in_changes_between_members_as_percent_of_their_mean_size": 23.4}, "RPBE against r²SCAN+rVV10": {"on_each_member's_sign": {"agree": 6, "disagree": 0}, "on_each_pair's_order": {"agree": 11, "disagree": 0, "too_close_to_tell": 4}, "mean_difference": 0.0867, "mean_absolute_difference_as_percent_of_the_mean_size": 8.8, "mean_absolute_difference_in_changes_between_members_as_percent_of_their_mean_size": 25.0}}}, {"quantity": "the largest rise on the whole way from the reactants to the products, any desorption included, in eV", "methods_and_checks": ["Plane-wave PAW DFT on slabs in the DFT code, with no zero-point terms. A learned potential proposed the structures, r²SCAN+rVV10 converged them, and any other method is a single point on those. This sort of step missed our check against measurements. Against 6 measured barriers to the desorption of H₂ from Si, Ge and diamond, and of HCl and HBr from Ge, with zero-point terms added and the lowest of our mechanisms for each, r²SCAN+rVV10 was off by 0.33 eV on average (15% of their mean size), and too high in 4. On the same structures the error was 0.34 eV (15%) in HSE06-D3(BJ), 0.43 eV (19%) in rev-vdW-DF2, 0.49 eV (21%) in RPBE. Of 8 differences over 0.3 eV between those cases, r²SCAN+rVV10 had the right sign in 8, and was off by 0.63 eV (39%) on average. Most of the references rest on desorption peaks with an assumed prefactor, and are uncertain by about 15%. The largest misses, on diamond, are each for one mechanism. RPBE has no dispersion term, so can put a state that dispersion binds, as it does a large adsorbed molecule, far too high. The methods' agreement is therefore also counted without it."], "members": [{"member": "AlSb, at two top atoms that face each other across a trough (Al–CH₃ and Sb–H)", "r²SCAN+rVV10": 1.02, "HSE06-D3(BJ)": 1.09, "rev-vdW-DF2": 0.99, "RPBE": 1.09, "ωB97M-V": 1.36}, {"member": "GaAs, at two top atoms that face each other across a trough (Ga–CH₃ and As–H)", "r²SCAN+rVV10": 1.11, "HSE06-D3(BJ)": 1.17, "rev-vdW-DF2": 1.06, "RPBE": 1.17, "ωB97M-V": 1.44}, {"member": "GaSb, at two top atoms that face each other across a trough (Ga–CH₃ and Sb–H)", "r²SCAN+rVV10": 1.05, "HSE06-D3(BJ)": 1.13, "rev-vdW-DF2": 1.0, "RPBE": 1.11, "ωB97M-V": 1.42}, {"member": "InAs, at two top atoms that face each other across a trough (In–CH₃ and As–H)", "r²SCAN+rVV10": 0.9, "HSE06-D3(BJ)": 0.98, "rev-vdW-DF2": 0.87, "RPBE": 1.01, "ωB97M-V": 1.26}, {"member": "InP, at two top atoms that face each other across a trough (In–CH₃ and P–H)", "r²SCAN+rVV10": 1.04, "HSE06-D3(BJ)": 1.14, "rev-vdW-DF2": 1.02, "RPBE": 1.16, "ωB97M-V": 1.41}, {"member": "InSb, at two top atoms that face each other across a trough (In–CH₃ and Sb–H)", "r²SCAN+rVV10": 0.82, "HSE06-D3(BJ)": 0.92, "rev-vdW-DF2": 0.79, "RPBE": 0.92, "ωB97M-V": 1.22}], "agreement": {"margin": 0.03, "all methods but RPBE": {"on_each_member's_sign": {"agree": 6, "disagree": 0}, "on_each_pair's_order": {"agree": 10, "disagree": 0, "too_close_to_tell": 5}}, "all methods": {"on_each_member's_sign": {"agree": 6, "disagree": 0}, "on_each_pair's_order": {"agree": 10, "disagree": 0, "too_close_to_tell": 5}}, "HSE06-D3(BJ) against r²SCAN+rVV10": {"on_each_member's_sign": {"agree": 6, "disagree": 0}, "on_each_pair's_order": {"agree": 11, "disagree": 0, "too_close_to_tell": 4}, "mean_difference": 0.0817, "mean_absolute_difference_as_percent_of_the_mean_size": 8.2, "mean_absolute_difference_in_changes_between_members_as_percent_of_their_mean_size": 15.1}, "rev-vdW-DF2 against r²SCAN+rVV10": {"on_each_member's_sign": {"agree": 6, "disagree": 0}, "on_each_pair's_order": {"agree": 12, "disagree": 0, "too_close_to_tell": 3}, "mean_difference": -0.035, "mean_absolute_difference_as_percent_of_the_mean_size": 3.5, "mean_absolute_difference_in_changes_between_members_as_percent_of_their_mean_size": 10.9}, "ωB97M-V against r²SCAN+rVV10": {"on_each_member's_sign": {"agree": 6, "disagree": 0}, "on_each_pair's_order": {"agree": 10, "disagree": 0, "too_close_to_tell": 5}, "mean_difference": 0.362, "mean_absolute_difference_as_percent_of_the_mean_size": 36.5, "mean_absolute_difference_in_changes_between_members_as_percent_of_their_mean_size": 23.4}, "RPBE against r²SCAN+rVV10": {"on_each_member's_sign": {"agree": 6, "disagree": 0}, "on_each_pair's_order": {"agree": 11, "disagree": 0, "too_close_to_tell": 4}, "mean_difference": 0.0867, "mean_absolute_difference_as_percent_of_the_mean_size": 8.8, "mean_absolute_difference_in_changes_between_members_as_percent_of_their_mean_size": 25.0}}}, {"quantity": "the reaction energy, in eV", "methods_and_checks": ["Plane-wave PAW DFT on slabs in the DFT code, with no zero-point terms. A learned potential proposed the structures, r²SCAN+rVV10 converged them, and any other method is a single point on those. This sort of step missed our check against measurements. Against 6 measured barriers to the desorption of H₂ from Si, Ge and diamond, and of HCl and HBr from Ge, with zero-point terms added and the lowest of our mechanisms for each, r²SCAN+rVV10 was off by 0.33 eV on average (15% of their mean size), and too high in 4. On the same structures the error was 0.34 eV (15%) in HSE06-D3(BJ), 0.43 eV (19%) in rev-vdW-DF2, 0.49 eV (21%) in RPBE. Of 8 differences over 0.3 eV between those cases, r²SCAN+rVV10 had the right sign in 8, and was off by 0.63 eV (39%) on average. Most of the references rest on desorption peaks with an assumed prefactor, and are uncertain by about 15%. The largest misses, on diamond, are each for one mechanism. RPBE has no dispersion term, so can put a state that dispersion binds, as it does a large adsorbed molecule, far too high. The methods' agreement is therefore also counted without it."], "members": [{"member": "AlSb, at two top atoms that face each other across a trough (Al–CH₃ and Sb–H)", "r²SCAN+rVV10": -0.5, "HSE06-D3(BJ)": -0.46, "rev-vdW-DF2": -0.55, "RPBE": -0.93, "ωB97M-V": -0.44}, {"member": "GaAs, at two top atoms that face each other across a trough (Ga–CH₃ and As–H)", "r²SCAN+rVV10": -0.57, "HSE06-D3(BJ)": -0.53, "rev-vdW-DF2": -0.67, "RPBE": -1.08, "ωB97M-V": -0.56}, {"member": "GaSb, at two top atoms that face each other across a trough (Ga–CH₃ and Sb–H)", "r²SCAN+rVV10": -0.74, "HSE06-D3(BJ)": -0.68, "rev-vdW-DF2": -0.81, "RPBE": -1.19, "ωB97M-V": -0.7}, {"member": "InAs, at two top atoms that face each other across a trough (In–CH₃ and As–H)", "r²SCAN+rVV10": -0.81, "HSE06-D3(BJ)": -0.77, "rev-vdW-DF2": -0.86, "RPBE": -1.21, "ωB97M-V": -0.77}, {"member": "InP, at two top atoms that face each other across a trough (In–CH₃ and P–H)", "r²SCAN+rVV10": -0.47, "HSE06-D3(BJ)": -0.43, "rev-vdW-DF2": -0.51, "RPBE": -0.88, "ωB97M-V": -0.44}, {"member": "InSb, at two top atoms that face each other across a trough (In–CH₃ and Sb–H)", "r²SCAN+rVV10": -1.06, "HSE06-D3(BJ)": -1.0, "rev-vdW-DF2": -1.08, "RPBE": -1.41, "ωB97M-V": -0.99}], "agreement": {"margin": 0.03, "all methods but RPBE": {"on_each_member's_sign": {"agree": 6, "disagree": 0}, "on_each_pair's_order": {"agree": 14, "disagree": 0, "too_close_to_tell": 1}}, "all methods": {"on_each_member's_sign": {"agree": 6, "disagree": 0}, "on_each_pair's_order": {"agree": 13, "disagree": 0, "too_close_to_tell": 2}}, "HSE06-D3(BJ) against r²SCAN+rVV10": {"on_each_member's_sign": {"agree": 6, "disagree": 0}, "on_each_pair's_order": {"agree": 14, "disagree": 0, "too_close_to_tell": 1}, "mean_difference": 0.0467, "mean_absolute_difference_as_percent_of_the_mean_size": 6.7, "mean_absolute_difference_in_changes_between_members_as_percent_of_their_mean_size": 4.0}, "rev-vdW-DF2 against r²SCAN+rVV10": {"on_each_member's_sign": {"agree": 6, "disagree": 0}, "on_each_pair's_order": {"agree": 14, "disagree": 0, "too_close_to_tell": 1}, "mean_difference": -0.055, "mean_absolute_difference_as_percent_of_the_mean_size": 8.0, "mean_absolute_difference_in_changes_between_members_as_percent_of_their_mean_size": 12.1}, "ωB97M-V against r²SCAN+rVV10": {"on_each_member's_sign": {"agree": 6, "disagree": 0}, "on_each_pair's_order": {"agree": 14, "disagree": 0, "too_close_to_tell": 1}, "mean_difference": 0.0417, "mean_absolute_difference_as_percent_of_the_mean_size": 6.0, "mean_absolute_difference_in_changes_between_members_as_percent_of_their_mean_size": 9.6}, "RPBE against r²SCAN+rVV10": {"on_each_member's_sign": {"agree": 6, "disagree": 0}, "on_each_pair's_order": {"agree": 13, "disagree": 0, "too_close_to_tell": 2}, "mean_difference": -0.425, "mean_absolute_difference_as_percent_of_the_mean_size": 61.4, "mean_absolute_difference_in_changes_between_members_as_percent_of_their_mean_size": 24.0}}}]}